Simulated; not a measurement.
{"formula": "Re", "space_group": "P6_3/mmc", "property": "the elastic constants, and the bulk, shear and Young's moduli", "method": {"name": "small strains, starting from the crystal as relaxed in BEEF-vdW", "program": "VASP 6.6.1", "run_in": "BEEF-vdW", "as_run": ["VASP strained the relaxed crystal, in BEEF-vdW."], "in_general": "The cell is strained slightly along each independent direction, its atoms are relaxed, and the elastic constants are read from the stresses, in the ground state's own method and magnetic order. The moduli are Hill's means for a dense polycrystal at 0 K. They say how a perfect crystal gives at first, and nothing of when it yields or breaks. Our DFT code, VASP or ABINIT gives the forces and stresses, and our own scripts fit the constants to them. Outside our DFT code they also relax the atoms, and they correct VASP's stress for its cutoff."}, "notes": ["VASP strained the relaxed crystal, in BEEF-vdW."], "structure": {"cell": {"a": 2.777, "c": 4.487}, "sites": [["Re", "2c", "1/3", "2/3", 0.25]], "relaxed_in": "BEEF-vdW", "starting_structure": "a measured one from the Crystallography Open Database"}, "values": {"bulk_modulus_in_GPa": 357, "shear_modulus_in_GPa": 174, "Young's_modulus_in_GPa": 449}, "notes_on_the_results": {"notes": ["Elastic constants in GPa (atoms relaxed under strains of about 2%, x along a and y in the plane of a and b): C₁₁ = 606, C₁₂ = 260, C₁₃ = 205, C₃₃ = 661, C₄₄ = 153.", "A polycrystal, by Hill's mean: bulk modulus 357 GPa, shear modulus 174 GPa, Young's modulus 449 GPa, Poisson's ratio 0.29."]}, "run_times": {"this_calculation": ["The learned potential PET-OMat, finite-difference Hessian to precondition DFT's relaxation, 4 runs (2 atoms): 1 to 9 s each on 4 vCPUs (AMD EPYC), summing to 19 s.", "VASP, BEEF-vdW relaxation in a fixed cell for the elastic constants, 4 runs (2 atoms, 15,138 k-points): from 69 s (1 step) to 1.7 h (6 steps) on 16 vCPUs, summing to 2.0 h.", "Together these used 32 vCPU-hours."]}}